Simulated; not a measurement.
{"formula": "K2HfH6", "space_group": "P-62m", "property": "point defect", "of": {"defect": "Tb on K's site"}, "method": {"name": "HSE06 supercell at one k-point, with the atoms held where r²SCAN left them after a search in PBEsol, and corrected for its size, with the 4f electrons of Tb held in the core, as many as Tb³⁺ has, with a higher spin's energy counted from its closed shell's by a second code", "program": "VASP 6.6.1, with our DFT code for the band gap and the permittivities, our DFT code for the energy of a higher spin against its closed shell, and pydefect 0.10.1 for the correction", "known_error": "This sort of defect wasn't checked systematically, but donors' levels deeper than 0.1 eV were 0.3 eV from measured ones on average, and anion vacancies' 0.5 eV; any level at which the 4f shell of Tb gains or loses an electron is missing, and so is any charge that needs one. None of those checks against measurement had a state whose energy was counted from its closed shell's by a second code, as one is here."}, "notes": ["Charges from +2 to −2 were calculated, in a supercell of 81 atoms whose images lie 9.8 Å apart. There, at one mean-value k-point, away from Γ, VASP relaxed 23 defect structures with PBEsol, and then, with r²SCAN, the best at each charge that the defect held. A relaxation stops, often at its first step in the second functional, once it is predicted to gain under 4 meV more in the first or 8 meV in the second, and that gain is counted. One that runs out of steps may have up to 50 meV left. The size correction (after Kumagai and Oba) uses a static permittivity of 5.9 to 8.9 by axis.", "The 4f electrons of Tb are held in the core, so any band edge, level or trapping that they would bring is left out.", "The remaining notes are on the crystal's structure and ground state.", "The gap in r²SCAN is typically 20 to 30% too narrow, by our tests."], "caution": "Some of these results are doubtful; see the notes after them.", "values": {"host_band_gap_eV": 4.88, "stable_charges": [2, 1, 0, -1], "transition_levels": [{"charges": "+2/+1", "above_valence_band_eV": 3.53, "below_conduction_band_eV": 1.36}, {"charges": "+1/0", "above_valence_band_eV": 4.05, "below_conduction_band_eV": 0.84}, {"charges": "0/-1", "above_valence_band_eV": 4.64, "below_conduction_band_eV": 0.25}]}, "structure": {"cell": {"a": 6.318, "c": 3.257}, "sites": [["K", "2c", "1/3", "2/3", 0], ["Hf", "1b", 0, 0, 0.5], ["H", "3f", 0.1972, 0, 0], ["H", "3g", 0.6916, 0, 0.5]], "relaxed_in": "r²SCAN", "starting_structure": "a guess, made by putting other elements into another crystal's structure, and relaxing or resizing it with learned potentials"}, "ground_state": {"method": "r²SCAN", "program": "our DFT code", "energy_above_hull_meV_per_atom": 0, "magnetic_order": "none"}, "notes_on_the_results": {"notes": ["VASP then ran HSE06 on five of the defect's structures and on the perfect cell, with the atoms held. Those are the states that were stable in r²SCAN or might become so, and the hybrid hasn't tested any other charge. The valence-band top is the perfect cell's highest level, moved by r²SCAN's step from its k-point to the true top, and the gap of 4.9 eV is HSE06's by our DFT code. These values leave out spin–orbit coupling, which narrows the ground state's gap by 0.10 eV.", "As the Fermi level rises through the gap, the defect's charge goes from +2 to +1, then 0, then −1. (+2/+1) lies 3.53 eV above the valence-band top and 1.36 eV below the conduction-band bottom. (+1/0) lies 4.05 eV above the valence-band top and 0.84 eV below the conduction-band bottom. (0/−1) lies 4.64 eV above the valence-band top and 0.25 eV below the conduction-band bottom.", "Counting from the valence-band top, the study from r²SCAN's energies, in the same gap, has (+2/+1) at 3.46 eV; (+1/0) at 4.01 eV; (0/−1) at 4.56 eV.", "At a charge of +2, it has 9 H at 2.31 to 2.36 Å, where K had 9 H at 2.64 to 2.73 Å. At a charge of +1, with one unpaired electron and 56% of the atoms' spin on one Tb and two Hf, it has 9 H at 2.26 to 2.50 Å, where K had 9 H at 2.64 to 2.73 Å. At a charge of 0, with two unpaired electrons and 34% of the atoms' spin on one Tb, it has 9 H at 2.19 to 2.83 Å, where K had 9 H at 2.64 to 2.73 Å, and lies 0.3 Å off the site. At a charge of −1, with one unpaired electron and 42% of the atoms' spin on one Tb, it has 6 H at 2.19 to 2.41 Å, where K had 9 H at 2.64 to 2.73 Å (of which 3 H are now 2.94 to 3.07 Å away), and lies 0.5 Å off the site.", "Where a closed shell's last filled and first empty orbitals lay close in energy and were at least partly localised, our DFT code relaxed it in r²SCAN both without spin and as a triplet. For the charge of 0, where they lay 0.37 eV apart, the triplet was then relaxed in VASP too, and there it lies no higher or lower than the closed shell. So the spin at 0 is unsure in r²SCAN. For the charge of −2, where they lay 0.22 eV apart, the triplet was then relaxed in VASP too, and there it lies 0.07 eV higher than the closed shell. So the spin at −2 is unsure in r²SCAN. Our DFT code then ran HSE06 on both spins, each held at its own structure in r²SCAN. The higher spin's energy is VASP's for the closed shell plus our DFT code's difference, and its atoms' spins are our DFT code's, by Hirshfeld's partition. In HSE06 the triplet at 0 is no higher or lower than the closed shell, and takes its place. That is too near for HSE06 to settle the spin. In HSE06 the triplet at −2 is 0.03 eV higher than the closed shell. That is too near for HSE06 to settle the spin. No state with opposed spins and no net moment was sought.", "Each charge's spin was chosen at a k-point that splits degenerate levels, and in PBEsol unless another came close there or a triplet was run as above, so a higher one may be the true one. Only the nearest neighbours are listed, so longer bonds may be left out.", "In the study in r²SCAN, the last electron at a charge of −1 is bound hardly more deeply, if at all, than one that traps itself in the perfect crystal, which gains perhaps 0.20 eV with its self-interaction avoided. So it may belong or pass to the host, and that charge may not be stable. HSE06 often makes so wide a gap too narrow, by a few tenths of an eV or, in the widest, by over 2 eV, so levels may lie further from one edge or both than is given, and one just inside the true gap may be missed."]}, "run_times": {"this_property": ["Our DFT code, r²SCAN single point (9 atoms, 112 k-points): 7 s on 4 vCPUs (Intel Xeon).", "Our DFT code, HSE06 single point with band energies (9 atoms, 54 k-points, bands at 4 k-points): 17 s on 16 vCPUs (Intel Xeon).", "Our DFT code, r²SCAN single point with band energies (9 atoms, 225 k-points, bands at 4 k-points): 13 s on 4 vCPUs (Intel Xeon).", "Our DFT code, r²SCAN DFPT Γ-point phonons, permittivity and Born charges with their ground state (9 atoms, 112 k-points, further k-points of its own for the field's response): 12 s on 16 vCPUs (Intel Xeon).", "pydefect, finite-size charge corrections, 28 runs: 2 to 4 s each on 4 vCPUs, summing to 70 s.", "Our DFT code, r²SCAN relaxation of a supercell's atoms, to compare its spins, 4 runs (81 atoms, 1 k-point): from 4.1 min (13 steps) to 19 min (spin-polarised, 14 steps) on 4 vCPUs (Intel Xeon), summing to 46 min.", "Our DFT code, HSE06 single point of a supercell, to compare its spins, 4 runs (81 atoms, 1 k-point): from 89 s to 4.4 min (spin-polarised) on 4 vCPUs (Intel Xeon), summing to 12 min.", "Its runs, timed or not, include those on the perfect crystal, and the semilocal search for the defect's structures."]}}